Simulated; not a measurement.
{"formula": "C6H8Be2F6N4", "space_group": "C2/c", "property": "Bader charges", "method": {"name": "r²SCAN+rVV10, with Bader's analysis of the density", "program": "our DFT code", "known_error": "In our tests on over 100 crystals, our DFT code's and VASP's mean charges of an element differed by 0.01 e in the median, and by about 0.3 e at most, in perchlorates, where our DFT code's match a calculation with all the electrons."}, "notes": ["Sites are numbered by element in the order of the structure's list, and are given only where an element's atoms differ by 0.05 e or more.", "A Bader charge is not an oxidation state: in a salt it's usually smaller, and in an alloy it also counts how the atoms share the space.", "Our own script averages the atoms' charges, and gives any maximum of the density on a bond between two like atoms of a non-metal or metalloid to those atoms.", "The remaining notes are on the crystal's structure and ground state.", "The gap in r²SCAN+rVV10 is typically 20 to 30% too narrow, by our tests."], "values": {"mean_charges_e": {"Be": 1.78, "C": 0.35, "N": -0.85, "H": 0.39, "F": -0.88}, "charges_of_unlike_sites_e": {"C1": 0.49, "C2": 0.06, "C3": 0.49, "H1": 0.19, "H2": 0.59, "H3": 0.18, "H4": 0.59}, "mean_basin_volumes_Å3": {"Be": 1.3, "C": 9.7, "N": 12.1, "H": 3.3, "F": 15.3}}, "structure": {"cell": {"a": 14.487, "b": 4.543, "c": 14.111, "beta": 101.46}, "sites": [["Be", "8f", 0.2112, 0.1207, 0.2902], ["C", "8f", -0.0031, 0.2442, 0.8878], ["C", "8f", 0.0252, 0.1096, 0.9781], ["C", "8f", 0.1123, 0.2355, 0.0179], ["N", "8f", 0.0637, 0.4344, 0.8762], ["N", "8f", 0.133, 0.4283, 0.9543], ["H", "8f", 0.0655, 0.2134, 0.6674], ["H", "8f", 0.0715, 0.4227, 0.3197], ["H", "8f", 0.1591, 0.2023, 0.0865], ["H", "8f", 0.1887, 0.4285, 0.4566], ["F", "8f", 0.1094, 0.2132, 0.2503], ["F", "8f", 0.2219, 0.2188, 0.7701], ["F", "8f", 0.2431, 0.1841, 0.3972]], "relaxed_in": "r²SCAN+rVV10", "starting_structure": "a measured one from the Crystallography Open Database"}, "ground_state": {"method": "r²SCAN+rVV10", "program": "our DFT code", "energy_above_hull_meV_per_atom": 178, "magnetic_order": "none"}, "notes_on_the_results": {"notes": ["The remaining notes are on the crystal's structure and ground state.", "Its volume ends 5% smaller than in the measured structure from which it began. The calculation leaves out thermal and zero-point expansion."]}, "run_times": {"this_property": ["Our DFT code, r²SCAN+rVV10 single point with Bader charges (52 atoms, 80 k-points): 32 s on 16 vCPUs (AMD EPYC)."]}}